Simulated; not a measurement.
{"material": "amorphous AlGaO₃ on GaN", "family": "amorphous insulators on GaN and silicon carbide", "design": {"channel": "GaN", "host": "Ga", "guest": "Al", "share": 0.5, "nitrogen": 0}, "what": "one periodic stack of amorphous AlGaO₃ and GaN(0001), with two interfaces", "formula": "Al26Ga146H18N120O87", "method": "Quenched from the melt with the learned potential PET-MAD, and partly relaxed in r²SCAN with the channel's inner planes held. The barriers use this stack's line-up, HSE06 edges for the channel, and dielectric-dependent PBE0 edges for the vibrating glass. The channel is two mirrored halves, whose backs are capped with hydrogen and face each other across a gap.", "check_against_measurements": {"summary": "Barriers for holes were compared with 18 photoemission values from three groups, mostly of simple oxides on GaN. A change of insulator within one group's values was 0.63 eV off, against 1.03 eV for predicting no change, but among the metal oxides alone it was hardly better than predicting no change. Barriers for electrons failed the same check (1.6 eV off, no better than no change), and oxynitrides, the interface's own dipole and the other properties are unchecked.", "properties": {"barrier for holes": {"bar": "missed, with an error in a change of 0.63 eV, where 0.5 was allowed and predicting no change gives 1.03", "least_change_taken_as_resolved": "0.65 eV"}}, "failed": {"barrier for electrons": "an error in a change of 1.63 eV, against a bar of 0.50 and 1.60 for predicting no change"}}, "caveats": ["The hybrid's gaps of these glasses can miss those of real films by about 2 eV either way. Silica's is 9.9 eV against a measured 8.9 (Afanas'ev and Stesmans, 2000), and MgO's barriers on GaN are 2.3 eV for holes and 0.1 for electrons, against a measured 1.2 and 2.8 (Supardan and colleagues, 2019)."], "caution": "Some of these results are doubtful; see the notes after them.", "against_photoemission": "This very pair wasn't compared. In the check's Al₂O₃ on GaN, the insulator's conduction edge over the channel's valence edge is 0.13 eV above the median of 3 series of measurements (whose values span 0.8 eV), and the barrier for holes is within 0.1 eV of the median of 2 series of measurements (whose values span 0.8 eV). In the check's Al₀.₆₄Ti₀.₃₆O₁.₆₈ on GaN, the insulator's conduction edge over the channel's valence edge is 1.55 eV above one group's measured value, and the barrier for holes is 0.66 eV above one group's measured value. In the check's Ga₂O₃ on GaN, the insulator's conduction edge over the channel's valence edge is 0.38 eV below one group's measured value, and the barrier for holes is within 0.1 eV of one group's measured value. This design may miss by another amount.", "quench_ps": 13.8, "barriers_ev": {"electrons": 2.05, "holes": 0.623}, "r2scan_gap_at_one_k_point_ev": 1.497, "largest_force_left_ev_angstrom": 0.043, "structure_from_learned_potential": {"lattice_angstrom": [[9.567, 5.524, 0.0], [-9.567, 5.524, 0.0], [0.0, 0.0, 47.471]], "sites_fractional": [["Ga", 0.0038, 0.5025, 0.5901], ["Ga", 0.1693, 0.837, 0.5891], ["Ga", 0.0001, 0.999, 0.5937], ["Ga", 0.1736, 0.3388, 0.5902], ["Ga", 0.3392, 0.672, 0.5902], ["Ga", 0.3305, 0.1625, 0.5907], ["Ga", 0.5015, 0.4989, 0.5899], ["Ga", 0.671, 0.8367, 0.5906], ["Ga", 0.504, 0.0018, 0.5882], ["Ga", 0.6668, 0.3309, 0.5883], ["Ga", 0.8339, 0.6643, 0.5917], ["Ga", 0.8432, 0.1744, 0.593], ["N", 0.1706, 0.6698, 0.5773], ["N", 0.3361, 0.9999, 0.5759], ["N", 0.1648, 0.1654, 0.5787], ["N", 0.3389, 0.506, 0.5771], ["N", 0.5052, 0.8354, 0.5768], ["N", 0.4971, 0.3299, 0.5764], ["N", 0.6681, 0.6686, 0.5778], ["N", 0.8386, 0.004, 0.5789], ["N", 0.6742, 0.1673, 0.5771], ["N", 0.8358, 0.4986, 0.5771], ["N", 0.9994, 0.8343, 0.5781], ["N", 0.0066, 0.3381, 0.577], ["Ga", 0.1671, 0.6668, 0.5361], ["Ga", 0.3336, 0.0002, 0.5354], ["Ga", 0.1658, 0.1658, 0.5368], ["Ga", 0.3341, 0.5008, 0.536], ["Ga", 0.5008, 0.8333, 0.5358], ["Ga", 0.4991, 0.3326, 0.5358], ["Ga", 0.667, 0.667, 0.5365], ["Ga", 0.8347, 0.0011, 0.5371], ["Ga", 0.6686, 0.1669, 0.536], ["Ga", 0.8341, 0.5003, 0.5361], ["Ga", 0.9992, 0.8337, 0.5367], ["Ga", 0.0004, 0.3336, 0.5363], ["N", 0.0, 0.5, 0.5229], ["N", 0.1667, 0.8333, 0.5229], ["N", 0.0, 0.0, 0.5229], ["N", 0.1667, 0.3333, 0.5229], ["N", 0.3333, 0.6667, 0.5229], ["N", 0.3333, 0.1667, 0.5229], ["N", 0.5, 0.5, 0.5229], ["N", 0.6667, 0.8333, 0.5229], ["N", 0.5, 0.0, 0.5229], ["N", 0.6667, 0.3333, 0.5229], ["N", 0.8333, 0.6667, 0.5229], ["N", 0.8333, 0.1667, 0.5229], ["Ga", 0.0, 0.5, 0.4816], ["Ga", 0.1667, 0.8333, 0.4816], ["Ga", 0.0, 0.0, 0.4816], ["Ga", 0.1667, 0.3333, 0.4816], ["Ga", 0.3333, 0.6667, 0.4816], ["Ga", 0.3333, 0.1667, 0.4816], ["Ga", 0.5, 0.5, 0.4816], ["Ga", 0.6667, 0.8333, 0.4816], ["Ga", 0.5, 0.0, 0.4816], ["Ga", 0.6667, 0.3333, 0.4816], ["Ga", 0.8333, 0.6667, 0.4816], ["Ga", 0.8333, 0.1667, 0.4816], ["N", 0.1667, 0.6667, 0.4681], ["N", 0.3333, 1.0, 0.4681], ["N", 0.1667, 0.1667, 0.4681], ["N", 0.3333, 0.5, 0.4681], ["N", 0.5, 0.8333, 0.4681], ["N", 0.5, 0.3333, 0.4681], ["N", 0.6667, 0.6667, 0.4681], ["N", 0.8333, 1.0, 0.4681], ["N", 0.6667, 0.1667, 0.4681], ["N", 0.8333, 0.5, 0.4681], ["N", 0.0, 0.8333, 0.4681], ["N", 1.0, 0.3333, 0.4681], ["Ga", 0.1667, 0.6667, 0.4269], ["Ga", 0.3333, 1.0, 0.4269], ["Ga", 0.1667, 0.1667, 0.4269], ["Ga", 0.3333, 0.5, 0.4269], ["Ga", 0.5, 0.8333, 0.4269], ["Ga", 0.5, 0.3333, 0.4269], ["Ga", 0.6667, 0.6667, 0.4269], ["Ga", 0.8333, 1.0, 0.4269], ["Ga", 0.6667, 0.1667, 0.4269], ["Ga", 0.8333, 0.5, 0.4269], ["Ga", 0.0, 0.8333, 0.4269], ["Ga", 1.0, 0.3333, 0.4269], ["N", 0.0, 0.5, 0.4134], ["N", 0.1667, 0.8333, 0.4134], ["N", 0.0, 0.0, 0.4134], ["N", 0.1667, 0.3333, 0.4134], ["N", 0.3333, 0.6667, 0.4134], ["N", 0.3333, 0.1667, 0.4134], ["N", 0.5, 0.5, 0.4134], ["N", 0.6667, 0.8333, 0.4134], ["N", 0.5, 0.0, 0.4134], ["N", 0.6667, 0.3333, 0.4134], ["N", 0.8333, 0.6667, 0.4134], ["N", 0.8333, 0.1667, 0.4134], ["Ga", 0.0, 0.5, 0.3722], ["Ga", 0.1667, 0.8333, 0.3722], ["Ga", 0.0, 0.0, 0.3722], ["Ga", 0.1667, 0.3333, 0.3722], ["Ga", 0.3333, 0.6667, 0.3722], ["Ga", 0.3333, 0.1667, 0.3722], ["Ga", 0.5, 0.5, 0.3722], ["Ga", 0.6667, 0.8333, 0.3722], ["Ga", 0.5, 0.0, 0.3722], ["Ga", 0.6667, 0.3333, 0.3722], ["Ga", 0.8333, 0.6667, 0.3722], ["Ga", 0.8333, 0.1667, 0.3722], ["N", 0.1667, 0.6667, 0.3587], ["N", 0.3333, 1.0, 0.3587], ["N", 0.1667, 0.1667, 0.3587], ["N", 0.3333, 0.5, 0.3587], ["N", 0.5, 0.8333, 0.3587], ["N", 0.5, 0.3333, 0.3587], ["N", 0.6667, 0.6667, 0.3587], ["N", 0.8333, 1.0, 0.3587], ["N", 0.6667, 0.1667, 0.3587], ["N", 0.8333, 0.5, 0.3587], ["N", 0.0, 0.8333, 0.3587], ["N", 1.0, 0.3333, 0.3587], ["H", 0.3333, 1.0, 0.3372], ["H", 0.1667, 0.1667, 0.3372], ["H", 0.3333, 0.5, 0.3372], ["H", 0.5, 0.8333, 0.3372], ["H", 0.6667, 0.6667, 0.3372], ["H", 0.6667, 0.1667, 0.3372], ["H", 0.8333, 0.5, 0.3372], ["H", 0.0, 0.8333, 0.3372], ["H", 1.0, 0.3333, 0.3372], ["Ga", 0.9986, 0.4999, 0.9994], ["Ga", 0.1596, 0.8256, 0.9993], ["Ga", 0.9986, 0.9966, 0.0012], ["Ga", 0.1576, 0.3292, 0.0011], ["Ga", 0.333, 0.6681, 0.0013], ["Ga", 0.3298, 0.1696, 0.0019], ["Ga", 0.4999, 0.5028, 0.0012], ["Ga", 0.66, 0.8331, 0.9992], ["Ga", 0.4963, 0.9977, 0.0015], ["Ga", 0.6613, 0.3327, 0.0023], ["Ga", 0.8297, 0.6698, 0.999], ["Ga", 0.8309, 0.1698, 0.9996], ["N", 0.1641, 0.6641, 0.0141], ["N", 0.327, 0.9979, 0.012], ["N", 0.1619, 0.165, 0.0147], ["N", 0.329, 0.4969, 0.0126], ["N", 0.4976, 0.8339, 0.0149], ["N", 0.4965, 0.3348, 0.015], ["N", 0.6653, 0.6695, 0.0138], ["N", 0.8309, 0.0006, 0.0117], ["N", 0.6629, 0.1659, 0.0144], ["N", 0.831, 0.5021, 0.0119], ["N", 0.9964, 0.83, 0.0141], ["N", 0.9948, 0.3338, 0.0143], ["Ga", 0.1662, 0.6663, 0.0548], ["Ga", 0.3321, 0.9991, 0.0543], ["Ga", 0.1659, 0.1664, 0.0553], ["Ga", 0.3327, 0.4995, 0.0546], ["Ga", 0.5002, 0.8334, 0.0553], ["Ga", 0.4996, 0.3337, 0.0555], ["Ga", 0.6672, 0.6675, 0.0547], ["Ga", 0.8328, 0.0001, 0.054], ["Ga", 0.6667, 0.1664, 0.0551], ["Ga", 0.834, 0.5012, 0.0542], ["Ga", 0.9997, 0.8326, 0.0548], ["Ga", 0.9992, 0.3336, 0.0549], ["N", 0.0, 0.5, 0.0682], ["N", 0.1667, 0.8333, 0.0682], ["N", 0.0, 0.0, 0.0682], ["N", 0.1667, 0.3333, 0.0682], ["N", 0.3333, 0.6667, 0.0682], ["N", 0.3333, 0.1667, 0.0682], ["N", 0.5, 0.5, 0.0682], ["N", 0.6667, 0.8333, 0.0682], ["N", 0.5, 0.0, 0.0682], ["N", 0.6667, 0.3333, 0.0682], ["N", 0.8333, 0.6667, 0.0682], ["N", 0.8333, 0.1667, 0.0682], ["Ga", 0.0, 0.5, 0.1094], ["Ga", 0.1667, 0.8333, 0.1094], ["Ga", 0.0, 0.0, 0.1094], ["Ga", 0.1667, 0.3333, 0.1094], ["Ga", 0.3333, 0.6667, 0.1094], ["Ga", 0.3333, 0.1667, 0.1094], ["Ga", 0.5, 0.5, 0.1094], ["Ga", 0.6667, 0.8333, 0.1094], ["Ga", 0.5, 0.0, 0.1094], ["Ga", 0.6667, 0.3333, 0.1094], ["Ga", 0.8333, 0.6667, 0.1094], ["Ga", 0.8333, 0.1667, 0.1094], ["N", 0.1667, 0.6667, 0.1229], ["N", 0.3333, 1.0, 0.1229], ["N", 0.1667, 0.1667, 0.1229], ["N", 0.3333, 0.5, 0.1229], ["N", 0.5, 0.8333, 0.1229], ["N", 0.5, 0.3333, 0.1229], ["N", 0.6667, 0.6667, 0.1229], ["N", 0.8333, 1.0, 0.1229], ["N", 0.6667, 0.1667, 0.1229], ["N", 0.8333, 0.5, 0.1229], ["N", 0.0, 0.8333, 0.1229], ["N", 1.0, 0.3333, 0.1229], ["Ga", 0.1667, 0.6667, 0.1641], ["Ga", 0.3333, 1.0, 0.1641], ["Ga", 0.1667, 0.1667, 0.1641], ["Ga", 0.3333, 0.5, 0.1641], ["Ga", 0.5, 0.8333, 0.1641], ["Ga", 0.5, 0.3333, 0.1641], ["Ga", 0.6667, 0.6667, 0.1641], ["Ga", 0.8333, 1.0, 0.1641], ["Ga", 0.6667, 0.1667, 0.1641], ["Ga", 0.8333, 0.5, 0.1641], ["Ga", 0.0, 0.8333, 0.1641], ["Ga", 1.0, 0.3333, 0.1641], ["N", 0.0, 0.5, 0.1776], ["N", 0.1667, 0.8333, 0.1776], ["N", 0.0, 0.0, 0.1776], ["N", 0.1667, 0.3333, 0.1776], ["N", 0.3333, 0.6667, 0.1776], ["N", 0.3333, 0.1667, 0.1776], ["N", 0.5, 0.5, 0.1776], ["N", 0.6667, 0.8333, 0.1776], ["N", 0.5, 0.0, 0.1776], ["N", 0.6667, 0.3333, 0.1776], ["N", 0.8333, 0.6667, 0.1776], ["N", 0.8333, 0.1667, 0.1776], ["Ga", 0.0, 0.5, 0.2188], ["Ga", 0.1667, 0.8333, 0.2188], ["Ga", 0.0, 0.0, 0.2188], ["Ga", 0.1667, 0.3333, 0.2188], ["Ga", 0.3333, 0.6667, 0.2188], ["Ga", 0.3333, 0.1667, 0.2188], ["Ga", 0.5, 0.5, 0.2188], ["Ga", 0.6667, 0.8333, 0.2188], ["Ga", 0.5, 0.0, 0.2188], ["Ga", 0.6667, 0.3333, 0.2188], ["Ga", 0.8333, 0.6667, 0.2188], ["Ga", 0.8333, 0.1667, 0.2188], ["N", 0.1667, 0.6667, 0.2323], ["N", 0.3333, 1.0, 0.2323], ["N", 0.1667, 0.1667, 0.2323], ["N", 0.3333, 0.5, 0.2323], ["N", 0.5, 0.8333, 0.2323], ["N", 0.5, 0.3333, 0.2323], ["N", 0.6667, 0.6667, 0.2323], ["N", 0.8333, 1.0, 0.2323], ["N", 0.6667, 0.1667, 0.2323], ["N", 0.8333, 0.5, 0.2323], ["N", 0.0, 0.8333, 0.2323], ["N", 1.0, 0.3333, 0.2323], ["H", 0.3333, 1.0, 0.2538], ["H", 0.1667, 0.1667, 0.2538], ["H", 0.3333, 0.5, 0.2538], ["H", 0.5, 0.8333, 0.2538], ["H", 0.6667, 0.6667, 0.2538], ["H", 0.6667, 0.1667, 0.2538], ["H", 0.8333, 0.5, 0.2538], ["H", 0.0, 0.8333, 0.2538], ["H", 1.0, 0.3333, 0.2538], ["O", 0.8417, 0.6123, 0.824], ["O", 0.4438, 0.2496, 0.7221], ["Al", 0.158, 0.1592, 0.9491], ["O", 0.2555, 0.524, 0.7259], ["Ga", 0.5602, 0.1282, 0.7821], ["Al", 0.5203, 0.3847, 0.7504], ["O", 0.8163, 0.2022, 0.9615], ["O", 0.4979, 0.4717, 0.6285], ["O", 0.3512, 0.3686, 0.765], ["O", 0.8311, 0.9613, 0.8948], ["Al", 0.5128, 0.865, 0.6446], ["Al", 0.9853, 0.6616, 0.7981], ["Al", 0.9945, 0.9377, 0.7628], ["O", 0.1582, 0.828, 0.6285], ["O", 0.5357, 0.5053, 0.9625], ["Al", 0.3023, 0.2095, 0.7814], ["O", 0.391, 0.7749, 0.8198], ["Ga", 0.6569, 0.6769, 0.9438], ["Ga", 0.1865, 0.2391, 0.8408], ["Al", 0.2268, 0.7612, 0.8295], ["O", 0.0648, 0.4184, 0.8653], ["Ga", 0.3049, 0.2008, 0.8905], ["O", 0.5202, 0.0054, 0.9625], ["Al", 0.4671, 0.2158, 0.8313], ["Al", 0.0488, 0.4213, 0.8279], ["Al", 0.7797, 0.4433, 0.8387], ["O", 0.6105, 0.8477, 0.855], ["Ga", 0.231, 0.8895, 0.896], ["O", 0.8457, 0.0569, 0.6816], ["O", 0.224, 0.8377, 0.8604], ["O", 0.5334, 0.0998, 0.8214], ["O", 0.2872, 0.3465, 0.8726], ["Ga", 0.4648, 0.8429, 0.9404], ["Al", 0.0034, 0.8277, 0.9457], ["O", 0.338, 0.6904, 0.9631], ["O", 0.4759, 0.2324, 0.7766], ["O", 0.9019, 0.2485, 0.908], ["O", 0.4283, 0.9484, 0.7698], ["Al", 0.4616, 0.6903, 0.8423], ["O", 0.7564, 0.393, 0.8756], ["O", 0.3532, 0.6325, 0.8707], ["O", 0.1622, 0.4819, 0.921], ["O", 0.6653, 0.8662, 0.6299], ["Ga", 0.0031, 0.3345, 0.9403], ["O", 0.6112, 0.3822, 0.8258], ["O", 0.278, 0.2683, 0.6756], ["Ga", 0.0135, 0.0034, 0.8929], ["Ga", 0.8306, 0.3628, 0.7496], ["Al", 0.9016, 0.7931, 0.7008], ["O", 0.3537, 0.7179, 0.6294], ["Ga", 0.2419, 0.9063, 0.766], ["Ga", 0.1753, 0.6392, 0.9419], ["O", 0.9156, 0.0273, 0.7748], ["O", 0.0172, 0.4919, 0.9606], ["Ga", 0.8189, 0.9264, 0.6544], ["Al", 0.4687, 0.8231, 0.7857], ["O", 0.6412, 0.5379, 0.774], ["Al", 0.1341, 0.9483, 0.6504], ["O", 0.1231, 0.4317, 0.6789], ["Ga", 0.2993, 0.602, 0.6909], ["O", 0.3152, 0.1124, 0.6285], ["O", 0.631, 0.3086, 0.6267], ["O", 0.9676, 0.4406, 0.7252], ["O", 0.8854, 0.2011, 0.6305], ["Al", 0.5906, 0.2779, 0.8923], ["O", 0.9297, 0.7626, 0.7734], ["O", 0.6225, 0.8067, 0.9613], ["O", 0.0538, 0.2322, 0.7277], ["O", 0.0298, 0.8542, 0.9093], ["O", 0.1816, 0.0405, 0.7687], ["Ga", 0.6748, 0.0389, 0.6996], ["O", 0.6441, 0.4673, 0.6804], ["O", 0.8117, 0.6331, 0.6289], ["O", 0.1802, 0.8236, 0.7329], ["O", 0.9774, 0.9374, 0.7241], ["O", 0.1647, 0.8156, 0.7993], ["O", 0.1031, 0.2726, 0.9638], ["O", 0.6443, 0.954, 0.7971], ["O", 0.6356, 0.1734, 0.9136], ["O", 0.6383, 0.6723, 0.9067], ["Al", 0.3844, 0.5308, 0.7495], ["O", 0.4409, 0.5887, 0.6743], ["O", 0.7924, 0.659, 0.722], ["Ga", 0.2283, 0.4703, 0.8857], ["O", 0.7374, 0.9953, 0.7334], ["O", 0.5355, 0.8992, 0.68], ["O", 0.5079, 0.0091, 0.6278], ["O", 0.043, 0.9903, 0.9628], ["O", 0.5096, 0.5229, 0.7275], ["O", 0.4544, 0.2015, 0.8674], ["O", 0.6163, 0.2994, 0.9638], ["Al", 0.0823, 0.3889, 0.7162], ["Ga", 0.3484, 0.4172, 0.6537], ["Ga", 0.6296, 0.0066, 0.8355], ["O", 0.8311, 0.7096, 0.9596], ["O", 0.4983, 0.3382, 0.9129], ["Ga", 0.0345, 0.3515, 0.6458], ["O", 0.1258, 0.0763, 0.8621], ["O", 0.713, 0.2119, 0.7086], ["O", 0.7605, 0.777, 0.6796], ["Ga", 0.9208, 0.0661, 0.718], ["O", 0.1124, 0.7735, 0.9619], ["O", 0.4418, 0.6855, 0.7665], ["Al", 0.7731, 0.0453, 0.7698], ["O", 0.5307, 0.6027, 0.8261], ["O", 0.0259, 0.7965, 0.6778], ["O", 0.8928, 0.5214, 0.7736], ["O", 0.1319, 0.1658, 0.914], ["Ga", 0.6224, 0.3092, 0.7031], ["O", 0.1179, 0.3182, 0.8176], ["O", 0.7413, 0.1248, 0.8637], ["Al", 0.35, 0.1808, 0.6912], ["Al", 0.657, 0.8168, 0.8896], ["Al", 0.4927, 0.3402, 0.9486], ["Ga", 0.648, 0.5577, 0.8117], ["Ga", 0.1762, 0.6836, 0.6431], ["O", 0.2325, 0.722, 0.6802], ["O", 0.9924, 0.971, 0.6347], ["O", 0.3111, 0.2084, 0.8185], ["Ga", 0.8762, 0.3145, 0.8721], ["O", 0.5003, 0.1896, 0.6747], ["O", 0.0899, 0.5916, 0.8193], ["O", 0.7449, 0.1961, 0.7708], ["O", 0.8651, 0.3506, 0.8306], ["O", 0.1976, 0.372, 0.6285], ["Al", 0.6503, 0.1716, 0.9497], ["O", 0.2453, 0.0028, 0.6815], ["O", 0.0384, 0.5145, 0.6295], ["Ga", 0.6218, 0.6079, 0.6979], ["O", 0.5881, 0.9042, 0.9107], ["O", 0.3276, 0.2201, 0.9637], ["O", 0.6921, 0.406, 0.7382], ["Al", 0.8014, 0.598, 0.7555], ["Ga", 0.6637, 0.4805, 0.6426], ["Al", 0.1807, 0.8347, 0.6977], ["O", 0.3031, 0.0594, 0.9116], ["Ga", 0.7419, 0.0772, 0.9015], ["Al", 0.4856, 0.1488, 0.6402], ["O", 0.2906, 0.7915, 0.9195]]}, "structure_after_r2scan": {"lattice_angstrom": [[9.567, 5.524, 0.0], [-9.567, 5.524, 0.0], [0.0, 0.0, 47.471]], "sites_fractional": [["Ga", 0.0038, 0.5015, 0.5904], ["Ga", 0.1694, 0.8362, 0.5894], ["Ga", 0.0002, 0.9981, 0.5939], ["Ga", 0.1736, 0.3382, 0.5904], ["Ga", 0.3388, 0.6711, 0.5904], ["Ga", 0.3309, 0.1621, 0.5909], ["Ga", 0.5014, 0.4981, 0.5902], ["Ga", 0.6707, 0.836, 0.5908], ["Ga", 0.5039, 0.0008, 0.5886], ["Ga", 0.6668, 0.3301, 0.5886], ["Ga", 0.8338, 0.6633, 0.5919], ["Ga", 0.8434, 0.1736, 0.5931], ["N", 0.1705, 0.6691, 0.5773], ["N", 0.3362, 0.9991, 0.576], ["N", 0.1651, 0.1649, 0.5788], ["N", 0.3391, 0.5054, 0.5772], ["N", 0.505, 0.8349, 0.5768], ["N", 0.4974, 0.3296, 0.5764], ["N", 0.6681, 0.6681, 0.5778], ["N", 0.8387, 0.003, 0.5789], ["N", 0.674, 0.1663, 0.5772], ["N", 0.8359, 0.4977, 0.5772], ["N", 0.9997, 0.8336, 0.5782], ["N", 0.0069, 0.3376, 0.577], ["Ga", 0.1671, 0.6668, 0.5362], ["Ga", 0.3337, 0.0001, 0.5357], ["Ga", 0.1659, 0.1658, 0.537], ["Ga", 0.3342, 0.5009, 0.5362], ["Ga", 0.5008, 0.8333, 0.536], ["Ga", 0.499, 0.3326, 0.5359], ["Ga", 0.6669, 0.667, 0.5367], ["Ga", 0.8348, 0.0011, 0.5373], ["Ga", 0.6686, 0.1668, 0.5363], ["Ga", 0.8341, 0.5001, 0.5363], ["Ga", 0.9993, 0.8337, 0.5369], ["Ga", 0.0005, 0.3337, 0.5364], ["N", 0.0, 0.5, 0.5229], ["N", 0.1667, 0.8333, 0.5229], ["N", 0.0, 0.0, 0.5229], ["N", 0.1667, 0.3333, 0.5229], ["N", 0.3333, 0.6667, 0.5229], ["N", 0.3333, 0.1667, 0.5229], ["N", 0.5, 0.5, 0.5229], ["N", 0.6667, 0.8333, 0.5229], ["N", 0.5, 0.0, 0.5229], ["N", 0.6667, 0.3333, 0.5229], ["N", 0.8333, 0.6667, 0.5229], ["N", 0.8333, 0.1667, 0.5229], ["Ga", 0.0, 0.5, 0.4816], ["Ga", 0.1667, 0.8333, 0.4816], ["Ga", 0.0, 0.0, 0.4816], ["Ga", 0.1667, 0.3333, 0.4816], ["Ga", 0.3333, 0.6667, 0.4816], ["Ga", 0.3333, 0.1667, 0.4816], ["Ga", 0.5, 0.5, 0.4816], ["Ga", 0.6667, 0.8333, 0.4816], ["Ga", 0.5, 0.0, 0.4816], ["Ga", 0.6667, 0.3333, 0.4816], ["Ga", 0.8333, 0.6667, 0.4816], ["Ga", 0.8333, 0.1667, 0.4816], ["N", 0.1667, 0.6667, 0.4681], ["N", 0.3333, 1.0, 0.4681], ["N", 0.1667, 0.1667, 0.4681], ["N", 0.3333, 0.5, 0.4681], ["N", 0.5, 0.8333, 0.4681], ["N", 0.5, 0.3333, 0.4681], ["N", 0.6667, 0.6667, 0.4681], ["N", 0.8333, 1.0, 0.4681], ["N", 0.6667, 0.1667, 0.4681], ["N", 0.8333, 0.5, 0.4681], ["N", 0.0, 0.8333, 0.4681], ["N", 1.0, 0.3333, 0.4681], ["Ga", 0.1667, 0.6667, 0.4269], ["Ga", 0.3333, 1.0, 0.4269], ["Ga", 0.1667, 0.1667, 0.4269], ["Ga", 0.3333, 0.5, 0.4269], ["Ga", 0.5, 0.8333, 0.4269], ["Ga", 0.5, 0.3333, 0.4269], ["Ga", 0.6667, 0.6667, 0.4269], ["Ga", 0.8333, 1.0, 0.4269], ["Ga", 0.6667, 0.1667, 0.4269], ["Ga", 0.8333, 0.5, 0.4269], ["Ga", 0.0, 0.8333, 0.4269], ["Ga", 1.0, 0.3333, 0.4269], ["N", 0.0, 0.5, 0.4134], ["N", 0.1667, 0.8333, 0.4134], ["N", 0.0, 0.0, 0.4134], ["N", 0.1667, 0.3333, 0.4134], ["N", 0.3333, 0.6667, 0.4134], ["N", 0.3333, 0.1667, 0.4134], ["N", 0.5, 0.5, 0.4134], ["N", 0.6667, 0.8333, 0.4134], ["N", 0.5, 0.0, 0.4134], ["N", 0.6667, 0.3333, 0.4134], ["N", 0.8333, 0.6667, 0.4134], ["N", 0.8333, 0.1667, 0.4134], ["Ga", 0.0, 0.5, 0.3722], ["Ga", 0.1667, 0.8333, 0.3722], ["Ga", 0.0, 0.0, 0.3722], ["Ga", 0.1667, 0.3333, 0.3722], ["Ga", 0.3333, 0.6667, 0.3722], ["Ga", 0.3333, 0.1667, 0.3722], ["Ga", 0.5, 0.5, 0.3722], ["Ga", 0.6667, 0.8333, 0.3722], ["Ga", 0.5, 0.0, 0.3722], ["Ga", 0.6667, 0.3333, 0.3722], ["Ga", 0.8333, 0.6667, 0.3722], ["Ga", 0.8333, 0.1667, 0.3722], ["N", 0.1667, 0.6667, 0.3587], ["N", 0.3333, 1.0, 0.3587], ["N", 0.1667, 0.1667, 0.3587], ["N", 0.3333, 0.5, 0.3587], ["N", 0.5, 0.8333, 0.3587], ["N", 0.5, 0.3333, 0.3587], ["N", 0.6667, 0.6667, 0.3587], ["N", 0.8333, 1.0, 0.3587], ["N", 0.6667, 0.1667, 0.3587], ["N", 0.8333, 0.5, 0.3587], ["N", 0.0, 0.8333, 0.3587], ["N", 1.0, 0.3333, 0.3587], ["H", 0.3333, 1.0, 0.3372], ["H", 0.1667, 0.1667, 0.3372], ["H", 0.3333, 0.5, 0.3372], ["H", 0.5, 0.8333, 0.3372], ["H", 0.6667, 0.6667, 0.3372], ["H", 0.6667, 0.1667, 0.3372], ["H", 0.8333, 0.5, 0.3372], ["H", 0.0, 0.8333, 0.3372], ["H", 1.0, 0.3333, 0.3372], ["Ga", 0.9995, 0.4998, 0.9991], ["Ga", 0.1596, 0.8252, 0.9991], ["Ga", 0.9993, 0.9966, 0.001], ["Ga", 0.158, 0.3288, 0.0009], ["Ga", 0.3337, 0.6686, 0.0011], ["Ga", 0.3303, 0.1695, 0.0016], ["Ga", 0.5004, 0.5026, 0.0009], ["Ga", 0.6604, 0.8325, 0.9991], ["Ga", 0.4971, 0.9979, 0.0012], ["Ga", 0.6618, 0.3325, 0.0021], ["Ga", 0.83, 0.6698, 0.9989], ["Ga", 0.8314, 0.1697, 0.9994], ["N", 0.1646, 0.6641, 0.0141], ["N", 0.3275, 0.998, 0.012], ["N", 0.1626, 0.1649, 0.0147], ["N", 0.3296, 0.4971, 0.0125], ["N", 0.4984, 0.8342, 0.0148], ["N", 0.4971, 0.3347, 0.0149], ["N", 0.6657, 0.669, 0.0139], ["N", 0.8315, 0.0005, 0.0117], ["N", 0.6635, 0.166, 0.0144], ["N", 0.8316, 0.5021, 0.0118], ["N", 0.9968, 0.83, 0.0142], ["N", 0.9954, 0.3337, 0.0143], ["Ga", 0.1662, 0.6663, 0.0547], ["Ga", 0.3321, 0.9991, 0.0541], ["Ga", 0.166, 0.1665, 0.0552], ["Ga", 0.3327, 0.4995, 0.0543], ["Ga", 0.5003, 0.8335, 0.0551], ["Ga", 0.4996, 0.3337, 0.0554], ["Ga", 0.6672, 0.6675, 0.0546], ["Ga", 0.8328, 0.0001, 0.0538], ["Ga", 0.6666, 0.1664, 0.055], ["Ga", 0.834, 0.5012, 0.054], ["Ga", 0.9996, 0.8326, 0.0547], ["Ga", 0.9992, 0.3336, 0.0548], ["N", 0.0, 0.5, 0.0682], ["N", 0.1667, 0.8333, 0.0682], ["N", 0.0, 0.0, 0.0682], ["N", 0.1667, 0.3333, 0.0682], ["N", 0.3333, 0.6667, 0.0682], ["N", 0.3333, 0.1667, 0.0682], ["N", 0.5, 0.5, 0.0682], ["N", 0.6667, 0.8333, 0.0682], ["N", 0.5, 0.0, 0.0682], ["N", 0.6667, 0.3333, 0.0682], ["N", 0.8333, 0.6667, 0.0682], ["N", 0.8333, 0.1667, 0.0682], ["Ga", 0.0, 0.5, 0.1094], ["Ga", 0.1667, 0.8333, 0.1094], ["Ga", 0.0, 0.0, 0.1094], ["Ga", 0.1667, 0.3333, 0.1094], ["Ga", 0.3333, 0.6667, 0.1094], ["Ga", 0.3333, 0.1667, 0.1094], ["Ga", 0.5, 0.5, 0.1094], ["Ga", 0.6667, 0.8333, 0.1094], ["Ga", 0.5, 0.0, 0.1094], ["Ga", 0.6667, 0.3333, 0.1094], ["Ga", 0.8333, 0.6667, 0.1094], ["Ga", 0.8333, 0.1667, 0.1094], ["N", 0.1667, 0.6667, 0.1229], ["N", 0.3333, 1.0, 0.1229], ["N", 0.1667, 0.1667, 0.1229], ["N", 0.3333, 0.5, 0.1229], ["N", 0.5, 0.8333, 0.1229], ["N", 0.5, 0.3333, 0.1229], ["N", 0.6667, 0.6667, 0.1229], ["N", 0.8333, 1.0, 0.1229], ["N", 0.6667, 0.1667, 0.1229], ["N", 0.8333, 0.5, 0.1229], ["N", 0.0, 0.8333, 0.1229], ["N", 1.0, 0.3333, 0.1229], ["Ga", 0.1667, 0.6667, 0.1641], ["Ga", 0.3333, 1.0, 0.1641], ["Ga", 0.1667, 0.1667, 0.1641], ["Ga", 0.3333, 0.5, 0.1641], ["Ga", 0.5, 0.8333, 0.1641], ["Ga", 0.5, 0.3333, 0.1641], ["Ga", 0.6667, 0.6667, 0.1641], ["Ga", 0.8333, 1.0, 0.1641], ["Ga", 0.6667, 0.1667, 0.1641], ["Ga", 0.8333, 0.5, 0.1641], ["Ga", 0.0, 0.8333, 0.1641], ["Ga", 1.0, 0.3333, 0.1641], ["N", 0.0, 0.5, 0.1776], ["N", 0.1667, 0.8333, 0.1776], ["N", 0.0, 0.0, 0.1776], ["N", 0.1667, 0.3333, 0.1776], ["N", 0.3333, 0.6667, 0.1776], ["N", 0.3333, 0.1667, 0.1776], ["N", 0.5, 0.5, 0.1776], ["N", 0.6667, 0.8333, 0.1776], ["N", 0.5, 0.0, 0.1776], ["N", 0.6667, 0.3333, 0.1776], ["N", 0.8333, 0.6667, 0.1776], ["N", 0.8333, 0.1667, 0.1776], ["Ga", 0.0, 0.5, 0.2188], ["Ga", 0.1667, 0.8333, 0.2188], ["Ga", 0.0, 0.0, 0.2188], ["Ga", 0.1667, 0.3333, 0.2188], ["Ga", 0.3333, 0.6667, 0.2188], ["Ga", 0.3333, 0.1667, 0.2188], ["Ga", 0.5, 0.5, 0.2188], ["Ga", 0.6667, 0.8333, 0.2188], ["Ga", 0.5, 0.0, 0.2188], ["Ga", 0.6667, 0.3333, 0.2188], ["Ga", 0.8333, 0.6667, 0.2188], ["Ga", 0.8333, 0.1667, 0.2188], ["N", 0.1667, 0.6667, 0.2323], ["N", 0.3333, 1.0, 0.2323], ["N", 0.1667, 0.1667, 0.2323], ["N", 0.3333, 0.5, 0.2323], ["N", 0.5, 0.8333, 0.2323], ["N", 0.5, 0.3333, 0.2323], ["N", 0.6667, 0.6667, 0.2323], ["N", 0.8333, 1.0, 0.2323], ["N", 0.6667, 0.1667, 0.2323], ["N", 0.8333, 0.5, 0.2323], ["N", 0.0, 0.8333, 0.2323], ["N", 1.0, 0.3333, 0.2323], ["H", 0.3333, 1.0, 0.2538], ["H", 0.1667, 0.1667, 0.2538], ["H", 0.3333, 0.5, 0.2538], ["H", 0.5, 0.8333, 0.2538], ["H", 0.6667, 0.6667, 0.2538], ["H", 0.6667, 0.1667, 0.2538], ["H", 0.8333, 0.5, 0.2538], ["H", 0.0, 0.8333, 0.2538], ["H", 1.0, 0.3333, 0.2538], ["O", 0.8436, 0.6136, 0.824], ["O", 0.4429, 0.2485, 0.7223], ["Al", 0.1588, 0.158, 0.9487], ["O", 0.2572, 0.5244, 0.7261], ["Ga", 0.561, 0.1276, 0.7821], ["Al", 0.521, 0.3836, 0.7506], ["O", 0.8168, 0.2014, 0.9615], ["O", 0.4969, 0.4703, 0.6286], ["O", 0.3524, 0.3689, 0.7655], ["O", 0.8307, 0.9617, 0.8948], ["Al", 0.5119, 0.8626, 0.645], ["Al", 0.9865, 0.663, 0.798], ["Al", 0.995, 0.9376, 0.7628], ["O", 0.1579, 0.8261, 0.6287], ["O", 0.5362, 0.5045, 0.9623], ["Al", 0.3026, 0.2088, 0.7815], ["O", 0.3903, 0.774, 0.8202], ["Ga", 0.6576, 0.6765, 0.9436], ["Ga", 0.1857, 0.2377, 0.8408], ["Al", 0.2267, 0.7625, 0.8294], ["O", 0.0687, 0.425, 0.8655], ["Ga", 0.3033, 0.1976, 0.8898], ["O", 0.5213, 0.0062, 0.9623], ["Al", 0.4684, 0.2168, 0.8311], ["Al", 0.0501, 0.4235, 0.8279], ["Al", 0.7808, 0.4454, 0.8389], ["O", 0.6122, 0.8517, 0.8551], ["Ga", 0.2282, 0.8887, 0.8959], ["O", 0.8455, 0.0559, 0.6816], ["O", 0.2207, 0.833, 0.8607], ["O", 0.5359, 0.1015, 0.8214], ["O", 0.2871, 0.345, 0.8725], ["Ga", 0.4632, 0.8443, 0.9399], ["Al", 0.0034, 0.8268, 0.9456], ["O", 0.3382, 0.6925, 0.9631], ["O", 0.4761, 0.2313, 0.7768], ["O", 0.9035, 0.25, 0.9078], ["O", 0.429, 0.9473, 0.7701], ["Al", 0.4648, 0.6932, 0.8426], ["O", 0.7572, 0.3945, 0.8758], ["O", 0.366, 0.6346, 0.8723], ["O", 0.1664, 0.4816, 0.9211], ["O", 0.6646, 0.8654, 0.63], ["Ga", 0.0064, 0.3337, 0.9399], ["O", 0.6118, 0.3841, 0.8263], ["O", 0.2783, 0.2674, 0.6752], ["Ga", 0.0122, 0.002, 0.8928], ["Ga", 0.8325, 0.3631, 0.75], ["Al", 0.9013, 0.7917, 0.701], ["O", 0.3531, 0.7172, 0.6294], ["Ga", 0.2432, 0.9068, 0.7661], ["Ga", 0.1762, 0.6375, 0.9414], ["O", 0.9175, 0.0282, 0.7751], ["O", 0.0194, 0.4905, 0.9606], ["Ga", 0.8186, 0.925, 0.6546], ["Al", 0.4692, 0.8222, 0.7861], ["O", 0.6421, 0.5369, 0.774], ["Al", 0.1335, 0.9463, 0.6507], ["O", 0.1261, 0.4328, 0.679], ["Ga", 0.3019, 0.6045, 0.6914], ["O", 0.3145, 0.1098, 0.6284], ["O", 0.6292, 0.3063, 0.6268], ["O", 0.9675, 0.4346, 0.7251], ["O", 0.8864, 0.1998, 0.6305], ["Al", 0.5909, 0.2782, 0.892], ["O", 0.93, 0.7626, 0.7732], ["O", 0.6227, 0.805, 0.9614], ["O", 0.0604, 0.2308, 0.7271], ["O", 0.0285, 0.8524, 0.9092], ["O", 0.1825, 0.0405, 0.7683], ["Ga", 0.6739, 0.0358, 0.6997], ["O", 0.6429, 0.4646, 0.6806], ["O", 0.8098, 0.6301, 0.6289], ["O", 0.1817, 0.8226, 0.7331], ["O", 0.9761, 0.9358, 0.7242], ["O", 0.1654, 0.8185, 0.7996], ["O", 0.1045, 0.2716, 0.9638], ["O", 0.6449, 0.9538, 0.7973], ["O", 0.636, 0.1737, 0.9133], ["O", 0.6407, 0.6727, 0.9066], ["Al", 0.3861, 0.5308, 0.7498], ["O", 0.4411, 0.589, 0.6743], ["O", 0.7928, 0.6561, 0.7218], ["Ga", 0.2321, 0.4718, 0.8854], ["O", 0.7385, 0.9947, 0.7336], ["O", 0.534, 0.8945, 0.6805], ["O", 0.507, 0.007, 0.6282], ["O", 0.0439, 0.9897, 0.9629], ["O", 0.5099, 0.5219, 0.7276], ["O", 0.4543, 0.1998, 0.8673], ["O", 0.6172, 0.2991, 0.9637], ["Al", 0.0854, 0.3873, 0.7162], ["Ga", 0.3479, 0.4182, 0.654], ["Ga", 0.6336, 0.0102, 0.8355], ["O", 0.8315, 0.7092, 0.9598], ["O", 0.4994, 0.3383, 0.9127], ["Ga", 0.0348, 0.35, 0.6462], ["O", 0.1271, 0.0751, 0.8623], ["O", 0.7113, 0.2081, 0.7081], ["O", 0.7609, 0.7756, 0.6795], ["Ga", 0.9218, 0.0664, 0.7181], ["O", 0.112, 0.7727, 0.9619], ["O", 0.4436, 0.6853, 0.7668], ["Al", 0.7739, 0.0444, 0.77], ["O", 0.5348, 0.6079, 0.8258], ["O", 0.0259, 0.7954, 0.6779], ["O", 0.8954, 0.5225, 0.7735], ["O", 0.1288, 0.1646, 0.9139], ["Ga", 0.6217, 0.3061, 0.7035], ["O", 0.1161, 0.3171, 0.8179], ["O", 0.7449, 0.1279, 0.8636], ["Al", 0.3495, 0.1806, 0.6914], ["Al", 0.6561, 0.8167, 0.8896], ["Al", 0.4935, 0.3395, 0.9482], ["Ga", 0.6502, 0.5595, 0.8116], ["Ga", 0.1754, 0.6816, 0.6435], ["O", 0.2331, 0.7225, 0.6805], ["O", 0.9924, 0.9693, 0.6347], ["O", 0.3112, 0.2078, 0.8186], ["Ga", 0.879, 0.3177, 0.8721], ["O", 0.4989, 0.1881, 0.6748], ["O", 0.0919, 0.5933, 0.8188], ["O", 0.7455, 0.1948, 0.7708], ["O", 0.8669, 0.3534, 0.8308], ["O", 0.1978, 0.3725, 0.6286], ["Al", 0.6519, 0.1719, 0.9493], ["O", 0.2446, 0.0024, 0.6816], ["O", 0.0389, 0.5129, 0.6296], ["Ga", 0.6228, 0.606, 0.6982], ["O", 0.5891, 0.9051, 0.9109], ["O", 0.3285, 0.2198, 0.9636], ["O", 0.6927, 0.4037, 0.7384], ["Al", 0.8021, 0.5973, 0.7556], ["Ga", 0.662, 0.478, 0.6429], ["Al", 0.181, 0.835, 0.6979], ["O", 0.3013, 0.0585, 0.9117], ["Ga", 0.7434, 0.0782, 0.9012], ["Al", 0.4843, 0.1468, 0.6405], ["O", 0.2898, 0.7917, 0.9193]]}, "definitions": "The barrier for holes is the channel's valence edge less the insulator's, and that for electrons is the insulator's conduction edge less the channel's. By our own rule, the glass's valence edge passes over one filled level for every 20 anions, which in oxides usually puts it 0.2 to 0.7 eV under the highest, and with nitrogen can put it further. Its conduction edge passes over up to as many empty levels that are spread over fewer than ten atoms.", "notes_on_the_results": {"known_limit": "Against 12 measured cases on GaN and SiC, ten of this method's conduction edges were within about 0.8 eV, as often high as low. MgO's was about 3 eV too low, and that of an oxide of Al and Ti 1.5 eV too high. So a change in the barrier for electrons between insulators was no better than predicting none. "}, "run_times": ["r²SCAN and HSE06 on the channel's crystal (4 atoms): 11 s on 16 vCPUs (Intel Xeon).", "melt, quench and vibrations of the glass with PET-MAD, 6 runs (125 atoms): 2,563 to 3,198 s each on 4 vCPUs (AMD EPYC).", "r²SCAN relaxation of the glass in the DFT code, 6 runs (125 atoms): 83 to 258 s each on 16 vCPUs (AMD EPYC).", "levels of the glass in the DFT code, once with HSE06 and twice with dielectric-dependent PBE0, 6 runs (125 atoms): 264 to 330 s each on 16 vCPUs (AMD EPYC).", "melt and quench of the insulator on the channel with PET-MAD, 10 runs (307 atoms): 721 to 1,979 s each on 16 vCPUs (AMD EPYC, Intel Xeon).", "r²SCAN relaxation of the stack in the DFT code, 10 runs (397 atoms): 374 to 680 s each on 16 vCPUs (AMD EPYC, Intel Xeon)."]}